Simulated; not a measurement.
{"formula": "PbBi6Te10", "space_group": "R-3m", "property": "refractive index and optical absorption", "method": {"name": "r²SCAN with spin–orbit coupling, by independent particles, without excitons, local fields or phonons", "program": "dft"}, "notes": ["Optical spectrum by independent particles, in the DFT code with r²SCAN and spin–orbit coupling, on the structure that r²SCAN+rVV10 relaxed, without excitons, local fields or phonons. Each transition is smeared by 0.1 eV, which limits how well an onset is placed.", "The remaining notes are on the crystal's structure and ground state.", "The ground state's band edges weren't searched for again with spin–orbit coupling, so its gap with that may be too wide. The ground state's two gaps alone don't show whether spin–orbit coupling has inverted the bands.", "Without spin–orbit coupling, the gap in r²SCAN+rVV10 of a compound of Pb, Bi or Po can be far wider than the real one, as it is in PbTe and Bi₂Te₃.", "With spin–orbit coupling a gap in r²SCAN+rVV10 is usually too narrow, unless the bands are inverted, so it needn't be nearer the real one than the gap without."], "caution": "Some of these results are doubtful; see the notes after them.", "values": {"refractive_index_at_589_nm": null, "onset_of_direct_absorption_at_1_per_μm_eV": null}, "structure": {"cell": {"a": 4.415, "c": 105.404}, "sites": [["Pb", "3a", 0, 0, 0], ["Bi", "6c", 0, 0, 0.2353], ["Bi", "6c", 0, 0, 0.2954], ["Bi", "6c", 0, 0, 0.47], ["Te", "6c", 0, 0, 0.054], ["Te", "6c", 0, 0, 0.1173], ["Te", "6c", 0, 0, 0.1806], ["Te", "6c", 0, 0, 0.3519], ["Te", "6c", 0, 0, 0.4153]], "relaxed_in": "r²SCAN+rVV10", "starting_structure": "a calculated one from the Materials Project"}, "ground_state": {"method": "r²SCAN+rVV10", "program": "dft", "energy_above_hull_meV_per_atom": 0, "magnetic_order": "none"}, "notes_on_the_results": {"notes": ["Since the spectrum couldn't be moved to HSE06's gap, none of the figures in these notes is given as a value.", "The coupling has inverted r²SCAN's bands, as their symmetry shows, so the gap has closed and opened again. A shift would move such a gap the wrong way. So the spectrum isn't moved to HSE06's gap. r²SCAN's least direct gap is 0.09 eV with the coupling and 0.70 without, and its band gap 0.08 and 0.70.", "Averaged over polarisations, absorption reaches 1 per μm (10⁴ cm⁻¹) at 0.11 eV, which is 0.03 eV above the band gap of 0.08 eV, and 10 per μm at 0.84 eV. At 589 nm (2.10 eV) it is 94 per μm.", "Some polarisation reaches 1 per μm at 0.10 eV, and at 0.23 eV all of them do, a spread of 0.13 eV. By axis, it is first reached at 0.10 eV across c and 0.23 eV along c.", "Up to 7 eV, the mean ε₂, smoothed by 0.1 eV, has peaks of 18 at 0.3 eV and 48 at 1.5 eV.", "With the ions held, the mean permittivity is 63.22 in the static limit, for a long-wave index of 7.95 and a birefringence of 2.541. At 589 nm the mean refractive index is 3.50 (3.46 across c and 3.56 along c), with a birefringence of 0.094. That photon's energy lies above the direct gap, so the index there is the real part of a complex one, and can change fast with the wavelength. The mean index doesn't rise from 656 nm to 486, where it is 4.56 and 2.97, so it has no Abbe number.", "Sunlight (AM1.5G) offers 69.0 mA/cm² above the band gap of 0.08 eV, of which a film 500 nm thick on a mirror, with no reflection at its front, absorbs 69.0. With only the radiative loss of a perfect absorber with that gap, the film's efficiency would be 0.1%.", "Without the coupling, by the same functional and shift, absorption would reach 1 per μm at 0.92 eV, which is 0.22 eV above its band gap of 0.70 eV; at 589 nm the absorption would be 106 per μm and the index 6.63; the film's efficiency would be 19.9%.", "Local fields would lower the index and the absorption most for light polarised perpendicular to its layers. With the coupling the unshifted direct gap is under 0.15 eV. In this sum one k-point at so narrow a gap stands for its whole cell of the mesh, or is missed, so the absorption near the edge and the permittivity can be out several times over."], "on_the_method": {"known_error": "Our tests don't cover a spectrum that fails its checks."}}, "run_times": {"this_property": ["r²SCAN single point, 2 runs (17 atoms): 9 s (25 k-points) and 18 s (100 k-points) on 4 vCPUs (AMD EPYC).", "r²SCAN single point with band energies (17 atoms, 49 k-points, bands at 35 k-points): 13 s on 16 vCPUs (AMD EPYC).", "r²SCAN single point with band energies (17 atoms, 49 k-points, bands at 3 k-points): 23 s on 4 vCPUs (AMD EPYC).", "HSE06 single point with band energies (17 atoms, 49 k-points, bands at 5 k-points): 61 s on 32 vCPUs (AMD EPYC).", "r²SCAN+SOC single point with band energies (17 atoms, 49 k-points, with a search for the band edges over many further k-points): 29 s on 16 vCPUs (AMD EPYC).", "r²SCAN+SOC ground state and band symmetries (17 atoms, 6×6×6 k-mesh): 6.3 min on 16 vCPUs (AMD EPYC).", "r²SCAN+SOC single point with independent-particle optics (17 atoms, 100 k-points, 800-point k-mesh for the optics, 466 bands): 8.7 min on 16 vCPUs (AMD EPYC).", "r²SCAN single point with independent-particle optics (17 atoms, 100 k-points, 800-point k-mesh for the optics, 233 bands): 79 s on 16 vCPUs (AMD EPYC).", "r²SCAN single point with independent-particle optics (17 atoms, 64 k-points, 233 bands, k·p interpolation between the k-points): 1.9 min on 4 vCPUs (AMD EPYC).", "Together these used 5.3 vCPU-hours."]}}